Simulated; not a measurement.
{"formula": "SrRhTeO6", "space_group": "P-31c", "property": "magnetic ordering temperature, exchange couplings and magnons", "method": {"name": "r²SCAN fit to collinear orders' energies, with a classical Monte Carlo", "program": "The DFT code and UppASD 6.0.2", "known_error": "On insulators in our tests, it came within a quarter of the measured ordering temperature for 8 of 17, and was mostly too high."}, "notes": ["These values belong to the calculated collinear order, which may well not be the real one, and another order would have others.", "The couplings are from the energies of collinear orders, with the relaxed crystal held. 10 runs were made, in cells of up to 36 atoms. The k-meshes have 40 to 75 points. The order's distortion, which is averaged out of the structure, is left out of these runs too. It lowers the calculated order, so the model can understate that order's stability and its ordering temperature.", "The Curie–Weiss temperature is much rougher than an ordering temperature, and can have the wrong sign where couplings compete.", "With the same couplings, quantum spins S would have mean-field and Curie–Weiss temperatures (S + 1)/S times as large as these classical ones.", "The values leave out spin–orbit coupling.", "The remaining notes are on the crystal's structure and ground state.", "The magnetic orders were compared without spin–orbit coupling, which is strong on Rh, and can change which is lowest.", "r²SCAN can choose the wrong magnetic order, or give one to a crystal that really has none."], "caution": "Some of these results are doubtful; see the notes after them.", "structure": {"cell": {"a": 5.209, "c": 10.8}, "sites": [["Sr", "2b", 0, 0, 0], ["Rh", "2c", "1/3", "2/3", 0.25], ["Te", "2d", "2/3", "1/3", 0.25], ["O", "12i", 0.0073, 0.3778, 0.6494]], "relaxed_in": "r²SCAN", "starting_structure": "a calculated one from the Alexandria database"}, "values": {"curie_temperature_K": null}, "ground_state": {"method": "r²SCAN", "program": "dft", "energy_above_hull_meV_per_atom": 9, "magnetic_order": "ferromagnetic", "kind_of_order_is_decided_in_this_method": false}, "notes_on_the_results": {"notes": ["The fit is too poor for any of the figures below to be given as a value. Such a misfit comes from couplings of more than two spins, from orbitals that are filled differently in different orders, or from longer couplings than could be fitted.", "They are fitted to E = −Σ J e·e over pairs of unit vectors, so a positive J favours parallel spins. There are 3 couplings, out to 8.1 Å, which take in those of longer bonds. Of the couplings, 2 are too small to tell from none, and taken as none. The fit misses the energies by 2.1 meV per spin, where those energies span 10 meV per spin. The spins are Rh 1.0 μB, by the orders' net moments.", "The chief couplings in meV, each with the first atom's number of such neighbours: Rh–Rh +1.75 (6 at 5.21 Å).", "All of one atom's couplings add up to: Rh +10.5 meV.", "In the model this order is stable against every small turn, so no spiral, canting or other order lies lower.", "In a classical Monte Carlo (UppASD) it orders at 20 K, against 41 K in mean field. In one direction its order has next to no stiffness, since its layers or chains are hardly coupled or since couplings cancel, and a lone layer or chain of such spins never quite orders. So the Monte Carlo's figure is only an estimate: the temperature at which the order spreads across the finite sample that was simulated, or across one of its layers. Whether and where the real crystal orders would depend on its anisotropy and on quantum fluctuations, which are left out. The Curie–Weiss temperature is +41 K for these classical spins.", "Magnons, by UppASD's linear spin-wave theory without anisotropy: their band is 32 meV wide, and some spins twist almost freely, at least in one direction, so no stiffness is given for the long waves.", "The remaining notes are on the crystal's structure and ground state.", "The magnetic order is undecided, since the lowest states are too close to rank with confidence.", "The gap depends on the order: in r²SCAN and on the same k-points, another state, with opposed spins and no net moment, has a gap that is 0.10 eV wider.", "A distortion to a lower symmetry strains the crystal by up to 1.5% and shifts atoms by up to 0.04 Å, which is averaged out in the structure that is given.", "Without a U, the gap in r²SCAN of a compound with moments on an open d shell can be several times too narrow."]}, "run_times": {"this_property": ["r²SCAN single point, 2 runs (18 atoms, 75 k-points, spin-polarised): 18 to 27 s each on 4 vCPUs (AMD EPYC).", "r²SCAN single point, 8 runs (36 atoms, spin-polarised): from 12 s (48 k-points) to 71 s (40 k-points) on 16 vCPUs (AMD EPYC), summing to 4.2 min.", "UppASD, classical Heisenberg Monte Carlo temperature scan with the model's ground state and spin waves (2 spins and 6 couplings per cell, supercells of some thousands of spins): 41 s on 16 vCPUs (AMD EPYC).", "Together these used 81 vCPU-minutes."]}}